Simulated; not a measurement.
{"material": "amorphous Zr₆₉Al₁₉Hf₆Y₆ oxide", "family": "amorphous high-κ oxides", "design": {"base": "Zr", "second": "Hf", "second_percent": 6, "third": "Al", "third_percent": 19, "fourth": "Y", "fourth_percent": 6, "nitrogen": 0}, "nominal_atomic_percent": {"Al": 6.61, "Hf": 2.09, "O": 65.22, "Y": 2.09, "Zr": 24.0}, "method": "One cell of this glass, which learned potentials quenched from the melt and DFT then relaxed. One cell's values scatter about the glass's. Springs kept the hot anions from pairing. So fast a quench leaves more disorder than a real glass has, and the composition may really crystallise or unmix. VASP then calculated the cells in r²SCAN+rVV10 at one k-point, without spin. A cell counts as relaxed if no force is over 0.15 eV/Å. A learned potential proposes how the ions follow a strain or a field, and directions in which it slides are pinned. That can leave one cell's modulus a fifth too high. The moduli are Voigt's averages, an upper bound. Neighbours are counted within 1.32 times the cation's usual distance to its three nearest anions, and their means are over the cations. The mean bond length averages each kind of bond's median. The formation energy is from the elements' crystals and molecules, whose runs had their own cutoff and k-meshes, with no correction. The electrons' responses are plain r²SCAN's. The spectrum is of independent electrons on a finer mesh, with the empty bands raised by HSE06's shift. Tauc's line is fitted where α is 30,000 to 200,000 per cm, and no gap is given where it ends well below the cells' lowest transitions. The index is at 633 nm, from ε∞ in a finite field, with that spectrum's dispersion.", "check_against_measurements": {"summary": "Against measurements on dense films and bulk glasses of oxides and oxynitrides, this method's mean error, and its root-mean-square error in a change, were: density 1% low and 5% (45 cases); Young's modulus 18% low and 21% (29 cases); index 1% high and 3% (34 cases); dielectric constant κ 3% low and 37% (76 cases); Tauc gap 13% low and 23% (31 cases, and 1 with no value). Over amorphous materials of all sorts, they were 1% high and 2% for 50 bond lengths, and 1% high and 13% for 53 coordination numbers. No formation energy or thermal conductivity was compared.", "properties": {"density": {"bar": "met", "least_change_taken_as_resolved": "12%"}, "Young's modulus": {"bar": "missed, with an error in a change of 21% (23% among films), against a bar of 11% and 64% for predicting no change", "least_change_taken_as_resolved": "26%"}, "refractive index": {"bar": "missed, with an error in a change of 4.1% among films, against a bar of 3.5% and 19% for predicting no change", "least_change_taken_as_resolved": "7%"}, "dielectric constant κ": {"bar": "missed, with an error in a change of 37% (45% among films), against a bar of 15% and 90% for predicting no change", "least_change_taken_as_resolved": "57%"}, "Tauc gap": {"bar": "missed, with an error in a change of 23%, against a bar of 9% and 39% for predicting no change", "least_change_taken_as_resolved": "26%"}, "mean bond length": {"bar": "missed, with an error in a change of 2.7% among films, against a bar of 2% and 22% for predicting no change", "least_change_taken_as_resolved": "4%"}, "mean coordination number": {"bar": "missed, with an error in a change of 13% (15% among films), against a bar of 10% and 69% for predicting no change", "least_change_taken_as_resolved": "17%"}}}, "known_limit": "In the comparison with measurements, five of nine films with much La or Zr had a calculated κ of 1.6 to 1.8 times the measured one, though two of LaLuO₃ had a third too little. So a rise in κ that comes from adding either may not be real.", "atoms_in_the_cell": {"Al": 6, "Hf": 2, "O": 64, "Y": 2, "Zr": 24}, "density_g_per_cm3": 5.461, "youngs_modulus_gpa": 147.945, "mean_coordination": 6.294, "mean_bond_length_angstrom": 2.107, "formation_energy_ev_per_atom": -3.598, "bulk_modulus_gpa": 127.557, "shear_modulus_gpa": 56.61, "failures": [], "structure_from_the_learned_potential": {"cubic_cell_side_angstrom": 10.621, "positions_angstrom": {"Al": [[7.755, 1.154, 7.17], [4.958, 2.822, 7.369], [5.71, 1.529, 2.068], [4.969, 9.74, 10.077], [8.38, 10.134, 4.98], [6.659, 2.338, 10.162]], "Hf": [[10.124, 10.428, 2.532], [6.681, 7.308, 10.4]], "O": [[7.675, 8.728, 0.937], [5.558, 3.425, 9.043], [1.792, 9.832, 10.422], [3.737, 9.663, 5.253], [7.864, 3.41, 0.318], [7.545, 7.029, 8.625], [6.167, 4.942, 3.975], [6.065, 10.469, 7.088], [5.08, 4.349, 6.365], [3.511, 6.861, 6.496], [10.55, 6.24, 0.218], [1.198, 8.069, 5.578], [2.356, 7.71, 3.274], [6.648, 2.549, 6.986], [1.492, 1.499, 9.466], [8.784, 7.707, 6.37], [3.903, 8.956, 8.798], [2.45, 6.937, 0.077], [5.609, 5.95, 1.057], [1.296, 7.938, 8.351], [7.469, 1.062, 5.183], [2.713, 3.452, 0.023], [9.674, 9.113, 9.26], [0.353, 4.296, 8.901], [6.532, 9.221, 9.341], [6.507, 0.826, 0.589], [6.816, 2.624, 2.985], [3.161, 4.94, 8.687], [4.005, 0.562, 10.185], [5.68, 10.61, 3.101], [8.359, 9.8, 3.22], [10.404, 8.505, 1.636], [8.113, 4.622, 5.799], [7.622, 7.045, 2.996], [5.022, 7.445, 3.471], [3.38, 5.23, 1.751], [8.524, 4.351, 8.358], [1.137, 2.921, 6.797], [0.14, 4.07, 4.79], [7.712, 1.267, 9.019], [4.853, 2.118, 5.069], [10.025, 1.573, 3.693], [3.974, 1.822, 2.451], [5.505, 3.225, 0.902], [5.12, 6.358, 9.256], [10.276, 10.009, 4.952], [0.659, 5.537, 2.637], [9.877, 6.882, 4.135], [8.591, 10.088, 6.91], [8.08, 5.984, 0.592], [8.729, 4.702, 2.829], [6.856, 9.068, 5.023], [9.616, 0.571, 0.83], [1.673, 3.002, 2.51], [0.285, 5.905, 6.558], [6.321, 6.81, 6.192], [2.962, 4.872, 4.52], [10.537, 3.631, 0.853], [2.091, 1.252, 4.778], [3.536, 1.876, 7.742], [1.528, 10.428, 2.605], [5.045, 8.582, 0.879], [9.306, 2.104, 6.705], [1.06, 10.493, 7.104]], "Y": [[6.655, 5.175, 7.758], [2.349, 1.274, 0.953]], "Zr": [[6.896, 4.527, 1.953], [1.524, 4.962, 0.9], [3.74, 7.195, 1.886], [6.718, 3.138, 4.976], [8.278, 10.337, 10.25], [8.023, 6.443, 4.898], [4.436, 4.616, 10.445], [2.034, 9.456, 4.364], [9.308, 4.591, 10.162], [10.312, 3.413, 2.963], [0.295, 1.33, 5.748], [9.522, 6.735, 2.108], [10.503, 8.715, 6.987], [10.029, 4.146, 6.933], [2.031, 3.208, 8.572], [1.103, 6.088, 4.747], [2.583, 0.037, 8.628], [3.06, 2.774, 3.957], [0.647, 8.272, 10.327], [5.397, 0.097, 5.207], [4.612, 6.01, 5.084], [3.195, 7.015, 8.42], [6.563, 8.832, 2.722], [7.047, 8.591, 7.243]]}}, "structure_relaxed_by_dft": {"cubic_cell_side_angstrom": 10.594, "positions_angstrom": {"Al": [[7.76, 1.155, 7.159], [4.938, 2.734, 7.205], [5.661, 1.51, 2.043], [5.079, 9.871, 10.156], [8.379, 10.038, 5.001], [6.61, 2.285, 10.102]], "Hf": [[10.079, 10.438, 2.57], [6.656, 7.274, 10.355]], "O": [[7.74, 8.622, 0.945], [5.498, 3.339, 8.994], [1.754, 9.869, 10.407], [3.737, 9.63, 5.255], [7.817, 3.354, 0.299], [7.524, 7.0, 8.575], [6.097, 4.843, 3.953], [6.058, 10.472, 7.091], [4.962, 4.368, 6.415], [3.564, 6.898, 6.528], [10.473, 6.249, 0.156], [1.245, 8.049, 5.554], [2.342, 7.699, 3.263], [6.68, 2.582, 6.957], [1.449, 1.512, 9.393], [8.735, 7.746, 6.262], [3.974, 8.984, 8.868], [2.428, 7.028, 0.139], [5.571, 5.917, 1.055], [1.36, 7.933, 8.352], [7.497, 1.032, 5.17], [2.695, 3.394, 0.026], [9.67, 9.047, 9.215], [0.36, 4.27, 8.872], [6.562, 9.194, 9.332], [6.352, 0.706, 0.512], [6.836, 2.549, 2.943], [3.033, 5.017, 8.821], [3.948, 0.617, 10.189], [5.678, 10.586, 3.094], [8.349, 9.704, 3.242], [10.407, 8.527, 1.628], [8.108, 4.564, 5.759], [7.543, 6.975, 2.983], [5.0, 7.424, 3.477], [3.341, 5.212, 1.69], [8.51, 4.34, 8.313], [1.168, 2.965, 6.721], [0.136, 4.193, 4.772], [7.705, 1.24, 9.004], [4.868, 2.133, 5.18], [10.01, 1.62, 3.722], [3.954, 1.809, 2.51], [5.48, 3.148, 0.914], [5.139, 6.276, 9.219], [10.275, 9.978, 4.9], [0.64, 5.568, 2.557], [9.848, 6.947, 4.048], [8.584, 10.062, 6.904], [8.023, 5.916, 0.579], [8.675, 4.707, 2.882], [6.792, 9.051, 5.024], [9.513, 0.598, 0.871], [1.674, 3.008, 2.551], [0.147, 6.042, 6.536], [6.348, 6.751, 6.142], [2.927, 4.913, 4.505], [10.513, 3.618, 0.855], [2.097, 1.237, 4.804], [3.517, 1.822, 7.698], [1.505, 10.438, 2.601], [5.086, 8.576, 0.907], [9.313, 2.118, 6.719], [1.052, 10.412, 7.097]], "Y": [[6.616, 5.109, 7.719], [2.295, 1.302, 0.955]], "Zr": [[6.865, 4.505, 1.953], [1.509, 4.981, 0.81], [3.736, 7.174, 1.876], [6.81, 3.073, 4.922], [8.322, 10.253, 10.184], [8.052, 6.376, 4.853], [4.425, 4.548, 10.421], [2.033, 9.459, 4.349], [9.267, 4.54, 10.119], [10.3, 3.451, 2.959], [0.307, 1.28, 5.795], [9.446, 6.795, 2.037], [10.505, 8.582, 6.978], [10.034, 4.186, 6.903], [2.053, 3.191, 8.525], [1.084, 6.13, 4.663], [2.601, 0.02, 8.624], [3.046, 2.787, 3.993], [0.684, 8.261, 10.329], [5.387, 0.079, 5.199], [4.605, 5.991, 5.096], [3.251, 7.057, 8.445], [6.537, 8.787, 2.717], [7.027, 8.559, 7.216]]}}, "run_times": ["melt and quench on the learned potential PET-MAD-S 1.6 (with VASP's single points, to correct its pressure), 6 runs (98 to 103 atoms): 5,098 to 7,643 s each on 4 vCPUs (AMD EPYC).", "r²SCAN+rVV10 relaxation in VASP, 6 runs (98 to 103 atoms): 388 to 846 s each on 16 vCPUs (AMD EPYC, Intel Xeon).", "r²SCAN response to a field in VASP, 4 runs (98 to 103 atoms): 868 to 2,464 s each on 16 vCPUs (AMD EPYC, Intel Xeon).", "r²SCAN+rVV10 force constants in VASP, 4 runs (98 to 103 atoms): 522 to 696 s each on 16 vCPUs (AMD EPYC, Intel Xeon).", "r²SCAN+rVV10 elastic constants in VASP, 6 runs (98 to 103 atoms): 728 to 1,313 s each on 16 vCPUs (AMD EPYC).", "HSE06 levels in VASP, 4 runs (98 to 103 atoms): 269 to 297 s each on 16 vCPUs (AMD EPYC, Intel Xeon).", "r²SCAN optical spectrum in VASP, 4 runs (98 to 103 atoms): 534 to 824 s each on 16 vCPUs (AMD EPYC, Intel Xeon)."]}